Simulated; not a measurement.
{"subject": "Zn₂SnO₄ with Ta on 12.5% of the Sn sites (1.5×10²¹ cm⁻³)", "series": ["Dopants on 12.5% of the Sn sites of Zn₂SnO₄ (1.5×10²¹ cm⁻³)", "Ta on Sn in Zn₂SnO₄"], "host": {"name": "Zn₂SnO₄", "space_group": "P4_122", "conventional_vectors_ang": {"a": [6.133, 0.0, 0.0], "b": [0.0, 6.133, 0.0], "c": [0.0, 0.0, 8.615]}, "about": "Its lattice was relaxed beforehand in our DFT code, with r²SCAN. It's an inverse spinel with its octahedral Zn and Sn ordered.", "conduction_edge_at": "Γ", "valence_edge_at": "0.56 of the way from Γ to Z"}, "cell": {"about": "One neutral dopant in a periodic cell with the undoped lattice, so the dopants form an ordered array, all of them substitutional, with no pairs, clusters or compensating defects. It doesn't show whether so much can be dissolved, or how much of it would be active in a real sample. In particular, one neutral dopant can't form a negative DX centre by taking another's electron.", "formula": "Zn16Sn7O32Ta", "nearest_dopants_apart_ang": 8.7, "vectors_ang": [[6.133, 6.133, 0.0], [-6.133, 6.133, 0.0], [0.0, 6.133, 8.615]]}, "structure": {"method": "r²SCAN in VASP 6.6.1 (our patched build), on a k-mesh of 3×3×3, through Γ, with our own optimiser. PBEsol first relaxed 6 starts with no symmetry in a cell of 56 atoms: the dopant on its site, with its neighbours moved out or in, with a bond broken in either of two ways, and shaken. r²SCAN then relaxed the lowest few there, each with the symmetry that it nearly had, and the best once more with no symmetry and a bond stretched. A form with less symmetry is taken only if it's lower by about 0.03 eV. In r²SCAN, a dopant whose valence differs from the replaced atom's began with a moment, and unless one is given lost it, or was lower without it. A hybrid's own relaxation, which wasn't run, might trap a carrier that this leaves free.", "site": "Sn site, beside 6 O", "point_group": "2", "keeps_the_site's_symmetry": true, "dopant's_move_ang": 0.08, "bonds_ang": ["O 1.919", "O 1.919", "O 2.003", "O 2.003", "O 2.106", "O 2.106"], "the_replaced_atom's_bonds_ang": ["O 2.035", "O 2.035", "O 2.080", "O 2.080", "O 2.112", "O 2.112"], "atoms_near_the_dopant_ang": ["Ta 0.000 0.000 0.000", "O 1.428 -1.282 -0.014", "O -1.428 -1.282 0.014", "O 0.083 0.243 1.987", "O -0.083 0.243 -1.987", "O 1.435 1.540 0.077", "O -1.435 1.540 -0.077", "Zn -3.081 0.047 0.004", "Zn 3.081 0.047 -0.004", "Zn 1.720 -1.365 2.198", "Zn -1.721 -1.365 -2.197", "Sn 1.627 1.729 2.147", "Sn -1.627 1.729 -2.147", "Zn 1.499 -2.969 -1.119", "Zn -1.499 -2.969 1.119", "Zn -1.534 0.205 3.243", "Zn 1.534 0.205 -3.243", "O 2.974 0.198 2.068", "O -2.974 0.198 -2.068", "O -0.167 -2.893 -2.230", "O 0.166 -2.893 2.230", "Zn -1.502 3.209 1.066", "Zn 1.502 3.209 -1.066", "O 3.119 0.209 -2.076", "O -3.119 0.209 2.076", "O 0.141 3.208 2.227", "O -0.141 3.207 -2.227"]}, "lattice_strain": {"method": "r²SCAN in VASP 6.6.1 (our patched build): the doped cell's stress, less the undoped cell's and corrected for the plane waves' cutoff and the forces left on its atoms, over the host's stiffness. This is the strain that would free the cell, to first order, averaged over the dopant's orientations. It includes the free carriers' own effect. The bands below are at the undoped lattice, and the gap's further change is the undoped host's under this strain, in r²SCAN.", "known_error": "Against measured lattices, for 17 dopants in Si, Ge, diamond, GaAs, GaSb and two oxides, the median error in the strain over the dopants' density was 0.25 Å³, or 9%, with every sign right, which passed our check. In those oxides, Nb's in SrTiO₃ was 1% too large, and Sn's in In₂O₃ 37% too small. It has no layered host.", "mean_linear_strain_percent": 0.248, "by_axis_percent": {"across c": 0.297, "along c": 0.148}, "linear_strain_over_the_dopants'_density_ang3": 1.6, "gap's_further_change_eV": -0.028}, "bands": {"method": "Each method is a self-consistent run in VASP 6.6.1 (our patched build) on the structure above, with a Gaussian smearing of 0.08 eV and no spin–orbit coupling. Our own script unfolds its orbitals by projecting them on the host's Bloch states. A doped cell's band edge is where most of the weight of the host's edge state has gone, so the dopant's own states may lie in the gap beyond it. Where the dopant splits degenerate states, an edge or valley is the mean of those that fold onto one k-point of the cell. Changes are from the same cell with no dopant, and an edge's own shift is against the mean potential at the cores of the host's atoms beyond the dopant's neighbours. A share on an atom is that of the weight within all the atoms' spheres. Carriers count as free where over half of their orbital (or 35%, if that gives a whole number of them) lies on the host's few states nearest the edge, or nearly all on its nearest dozen, and the edge itself holds some. Two filled orbitals that share one such state evenly count as one. The plane waves reach 430 eV, with the PAW files O_GW, Sn_d, Ta_pv and Zn_GW. The undoped host's Fermi surface for that many carriers comes from fine k-meshes of its primitive cell, in the same method, at 0 K, and gives the rigid bands' values. The unfolded band's shift and slope at one pair of k-points then give the values with the dopant, and those with the same carriers in a uniform background in its place. Those points lie away from the array's Bragg planes, on HSE06's surface for the nearest of 0.5, 1, 2 or 3 carriers in the cell. An ordered array also slows an orbital just by mixing in the host's states that it folds nearby, as a random alloy wouldn't. So the slope is divided by that which the same mixture of up to 14 of the nearest would have in the rigid bands. The Fermi level and the edges keep the array's repulsion between those states, except among nearly level ones, whose mean is taken. The optical mass is ne²/ε₀ωp², with ωp unscreened, so a measured plasma edge lies lower by about √ε∞. It has no enhancement by phonons. None of these functionals has the carriers' dynamical screening, which narrows a real doped crystal's gap, and only the hybrid has part of their exchange. The absorption edge is the lowest vertical transition that the carriers don't block, whether or not it's allowed, with no excitons or band tails. The band that holds no carriers is taken to shift as its edge does. The array folds host states near the conduction edge onto each other, and the dopant's self-consistent potential mixes them. The scattering potential is the root-mean-square matrix element between those that first become nearly level, about 1.69 eV from the edge and 0.81 Å⁻¹ apart, times the cell's volume. Where a second band is nearly level at the same wavevector, the mean includes the element with it too, which may be zero by symmetry. In the Born approximation the rate of scattering between them goes as its square. It isn't a mobility, and says nothing of scattering between other states. It's left out where the dopant mixes them strongly with further levels. Levels are from the doped cell's valence edge, and their ranges are over the k-points that were run. The dopant's own are the states with over a quarter of their weight on it, within the energies that were looked at.", "known_error": "The masses missed our check against measured plasma energies: for 10 pairs of host and dopant, HSE06's median error was 32%, and the meta-GGAs' 19 to 34%. In HSE06, Mo in In₂O₃ got no mass, and counts as a miss. P in Ge was within 1%, Sn in In₂O₃ about 10% too light, C in GaAs 45% too heavy, and Nb in SrTiO₃ 65% too light. Two labs' masses for Al in ZnO themselves differ by a factor of 1.8. The rise of the absorption edge, or of the Fermi level over the valence edge, missed our check: for 10 donors in oxides and GaN, HSE06's was always above the measured one, by a median of 0.24 eV, or 82%, and the meta-GGAs' by 0.23 to 0.29 eV. It had the right order in 39 of the 41 pairs of one lab's samples that differ by over 0.05 eV. The gap's narrowing by carriers missed our check: for Si in β-Ga₂O₃ and Zn in GaAs, HSE06 gave only about 12% of that inferred from measurements, and the meta-GGAs about 5%. In our tests on F in ZnO and Al in Si, a cutoff of 620 eV with finer grids moved the meta-GGAs' change of gap, Fermi level and mass by at most 1%. For Al in 54 atoms of Si, a finer k-mesh moved HSE06's by 3%, 1% and under 1%. The array's shape matters. For 147 dopants in two shapes of cell, scaled to one concentration, r²SCAN's change of gap differed by a median of 0.012 eV (28% of it), and for one in ten by over 0.04 eV, or more than its own size. Between two shapes of cell, for 120 donors and acceptors in r²SCAN, the dopant's effect on the Fermi level differed by a median of 0.006 eV (2% of its depth), and for one in ten by over 0.04 eV (9%). Its effect on the mass differed by under 4% of the mass for nine in ten. ", "HSE06, a screened hybrid": {"k_mesh": "2×2×2, shifted off Γ", "spin": "It was run without spin.", "outcome": "Each dopant gives 1 free electron to the host's conduction band, or 1.5×10²¹ cm⁻³.", "undoped_gap_eV": 3.226, "gap_change_eV": 0.008, "conduction_edge": {"shift_eV": -0.065, "weight_kept_percent": 97, "on_the_dopant_percent": 0.9}, "valence_edge": {"shift_eV": -0.072, "weight_kept_percent": 97, "on_the_dopant_percent": 0.1, "split_between": [{"shift_eV": -0.187, "weight_percent": 11}, {"shift_eV": -0.065, "weight_percent": 58}, {"shift_eV": 0.027, "weight_percent": 21}]}, "free_electrons": {"with_the_dopant": {"fermi_level_above_the_conduction_edge_eV": 1.341, "fermi_level_above_the_valence_edge_eV": 4.575, "absorption_edge's_rise_eV": 1.347, "optical_mass_in_electron_masses": 0.475, "unscreened_plasma_energy_eV": 2.12}, "undoped_in_a_uniform_background": {"gap_change_eV": -0.165, "fermi_level_above_the_conduction_edge_eV": 1.439, "absorption_edge's_rise_eV": 1.273, "optical_mass_in_electron_masses": 0.436, "unscreened_plasma_energy_eV": 2.21}, "undoped_with_rigid_bands": {"fermi_level_above_the_conduction_edge_eV": 1.385, "absorption_edge's_rise_eV": 1.383, "optical_mass_in_electron_masses": 0.45, "optical_mass_by_axis": {"across c": 0.456, "along c": 0.439}, "unscreened_plasma_energy_eV": 2.17, "states_at_the_fermi_level_per_eV_cm3": 2.2e+21}}, "band_at_the_fermi_surface": {"slope_over_the_undoped_band's": 0.95, "with_only_the_seven_nearest_put_down_to_the_array": 0.94, "with_the_array's_own_slowing": 0.91, "weight_kept_percent": 90, "on_the_dopant_percent": 4.1, "mostly_in_its_shell": "d", "on_the_replaced_atom_when_undoped_percent": 3.0}, "scattering_potential_for_electrons_eV_ang3": 52.0, "dopant's_own_levels": [{"shell": "d", "lies": "in the conduction band", "mean_eV": 5.58, "range_eV": [5.17, 5.88], "filled_percent": 0, "on_the_dopant_percent": 49}], "energies_looked_at_eV": [-1.1, 6.7]}, "r²SCAN, a meta-GGA": {"k_mesh": "4×4×4, shifted off Γ", "spin": "It was run without spin.", "outcome": "Each dopant gives 1 free electron to the host's conduction band, or 1.5×10²¹ cm⁻³.", "undoped_gap_eV": 2.006, "gap_change_eV": 0.154, "conduction_edge": {"shift_eV": 0.079, "weight_kept_percent": 97, "on_the_dopant_percent": 1.0}, "valence_edge": {"shift_eV": -0.076, "weight_kept_percent": 97, "on_the_dopant_percent": 0.1, "split_between": [{"shift_eV": -0.2, "weight_percent": 11}, {"shift_eV": -0.072, "weight_percent": 57}, {"shift_eV": 0.021, "weight_percent": 24}]}, "free_electrons": {"with_the_dopant": {"fermi_level_above_the_conduction_edge_eV": 1.286, "fermi_level_above_the_valence_edge_eV": 3.446, "absorption_edge's_rise_eV": 1.434, "optical_mass_in_electron_masses": 0.513, "unscreened_plasma_energy_eV": 2.04}, "undoped_in_a_uniform_background": {"gap_change_eV": -0.021, "fermi_level_above_the_conduction_edge_eV": 1.388, "absorption_edge's_rise_eV": 1.361, "optical_mass_in_electron_masses": 0.465, "unscreened_plasma_energy_eV": 2.14}, "undoped_with_rigid_bands": {"fermi_level_above_the_conduction_edge_eV": 1.38, "absorption_edge's_rise_eV": 1.374, "optical_mass_in_electron_masses": 0.467, "optical_mass_by_axis": {"across c": 0.473, "along c": 0.455}, "unscreened_plasma_energy_eV": 2.13, "states_at_the_fermi_level_per_eV_cm3": 2.2e+21}, "rigid_bands'_change_with_spin_orbit_coupling": {"fermi_level's_depth_eV": 0.0, "optical_mass_percent": 0}}, "band_at_the_fermi_surface": {"slope_over_the_undoped_band's": 0.91, "with_only_the_seven_nearest_put_down_to_the_array": 0.9, "with_the_array's_own_slowing": 0.87, "weight_kept_percent": 89, "on_the_dopant_percent": 4.9, "mostly_in_its_shell": "d", "on_the_replaced_atom_when_undoped_percent": 2.7}, "scattering_potential_for_electrons_eV_ang3": 43.0, "dopant's_own_levels": [{"shell": "d", "lies": "in the conduction band", "mean_eV": 4.3, "range_eV": [3.86, 4.79], "filled_percent": 0, "on_the_dopant_percent": 61}], "energies_looked_at_eV": [-1.1, 5.7]}, "TASK, a meta-GGA made for band gaps": {"k_mesh": "4×4×4, shifted off Γ", "spin": "It was run without spin.", "outcome": "Each dopant gives 1 free electron to the host's conduction band, or 1.5×10²¹ cm⁻³.", "undoped_gap_eV": 2.892, "gap_change_eV": 0.129, "conduction_edge": {"shift_eV": 0.046, "weight_kept_percent": 96, "on_the_dopant_percent": 1.1}, "valence_edge": {"shift_eV": -0.083, "weight_kept_percent": 97, "on_the_dopant_percent": 0.1, "split_between": [{"shift_eV": -0.21, "weight_percent": 9}, {"shift_eV": -0.079, "weight_percent": 55}, {"shift_eV": 0.015, "weight_percent": 26}]}, "free_electrons": {"with_the_dopant": {"fermi_level_above_the_conduction_edge_eV": 1.176, "fermi_level_above_the_valence_edge_eV": 4.196, "absorption_edge's_rise_eV": 1.296, "optical_mass_in_electron_masses": 0.592, "unscreened_plasma_energy_eV": 1.9}, "undoped_in_a_uniform_background": {"gap_change_eV": -0.055, "fermi_level_above_the_conduction_edge_eV": 1.301, "absorption_edge's_rise_eV": 1.237, "optical_mass_in_electron_masses": 0.477, "unscreened_plasma_energy_eV": 2.11}, "undoped_with_rigid_bands": {"fermi_level_above_the_conduction_edge_eV": 1.286, "absorption_edge's_rise_eV": 1.278, "optical_mass_in_electron_masses": 0.483, "optical_mass_by_axis": {"across c": 0.489, "along c": 0.472}, "unscreened_plasma_energy_eV": 2.1, "states_at_the_fermi_level_per_eV_cm3": 2.3e+21}}, "band_at_the_fermi_surface": {"slope_over_the_undoped_band's": 0.82, "with_only_the_seven_nearest_put_down_to_the_array": 0.81, "with_the_array's_own_slowing": 0.76, "weight_kept_percent": 74, "on_the_dopant_percent": 13.0, "mostly_in_its_shell": "d", "on_the_replaced_atom_when_undoped_percent": 3.1}, "dopant's_own_levels": [{"shell": "d", "lies": "in the conduction band", "mean_eV": 4.84, "range_eV": [4.51, 5.24], "filled_percent": 0, "on_the_dopant_percent": 65}], "energies_looked_at_eV": [-1.1, 6.5]}, "LAK, a meta-GGA made for gaps and bonding": {"k_mesh": "4×4×4, shifted off Γ", "spin": "It was run without spin.", "outcome": "Each dopant gives 1 free electron to the host's conduction band, or 1.5×10²¹ cm⁻³.", "undoped_gap_eV": 2.263, "gap_change_eV": 0.156, "conduction_edge": {"shift_eV": 0.08, "weight_kept_percent": 97, "on_the_dopant_percent": 1.0}, "valence_edge": {"shift_eV": -0.075, "weight_kept_percent": 97, "on_the_dopant_percent": 0.1, "split_between": [{"shift_eV": -0.2, "weight_percent": 10}, {"shift_eV": -0.071, "weight_percent": 56}, {"shift_eV": 0.021, "weight_percent": 25}]}, "free_electrons": {"with_the_dopant": {"fermi_level_above_the_conduction_edge_eV": 1.273, "fermi_level_above_the_valence_edge_eV": 3.692, "absorption_edge's_rise_eV": 1.422, "optical_mass_in_electron_masses": 0.507, "unscreened_plasma_energy_eV": 2.05}, "undoped_in_a_uniform_background": {"gap_change_eV": -0.008, "fermi_level_above_the_conduction_edge_eV": 1.366, "absorption_edge's_rise_eV": 1.351, "optical_mass_in_electron_masses": 0.461, "unscreened_plasma_energy_eV": 2.15}, "undoped_with_rigid_bands": {"fermi_level_above_the_conduction_edge_eV": 1.361, "absorption_edge's_rise_eV": 1.355, "optical_mass_in_electron_masses": 0.463, "optical_mass_by_axis": {"across c": 0.469, "along c": 0.45}, "unscreened_plasma_energy_eV": 2.14, "states_at_the_fermi_level_per_eV_cm3": 2.2e+21}}, "band_at_the_fermi_surface": {"slope_over_the_undoped_band's": 0.91, "with_only_the_seven_nearest_put_down_to_the_array": 0.91, "with_the_array's_own_slowing": 0.88, "weight_kept_percent": 89, "on_the_dopant_percent": 4.9, "mostly_in_its_shell": "d", "on_the_replaced_atom_when_undoped_percent": 2.8}, "scattering_potential_for_electrons_eV_ang3": 41.0, "dopant's_own_levels": [{"shell": "d", "lies": "in the conduction band", "mean_eV": 4.51, "range_eV": [4.1, 5.02], "filled_percent": 0, "on_the_dopant_percent": 64}], "energies_looked_at_eV": [-1.1, 5.9]}, "agreement": "The methods agree on the number of free carriers. At the undoped lattice the gap changes by no more than 0.01 eV in HSE06, and widens in r²SCAN, TASK and LAK. Against the rigid bands', the optical mass changes by no more than 8% in HSE06, and rises in r²SCAN, TASK and LAK. That difference may be due to the correction for the array, rather than to the functionals."}, "run_times": ["PBEsol relaxation of a doped cell in VASP, 6 runs (56 atoms): 415 to 1,881 s each on 8 vCPUs (AMD EPYC, Intel Xeon).", "r²SCAN relaxation of a doped cell in VASP, 3 runs (56 atoms): 1,573 to 4,334 s each on 32 vCPUs (AMD EPYC).", "r²SCAN bands of the doped cell in VASP (56 atoms): 1,122 s on 32 vCPUs (AMD EPYC).", "r²SCAN stress of the doped cell in VASP (56 atoms): 1,528 s on 32 vCPUs (AMD EPYC).", "r²SCAN stress of the undoped cell in VASP (56 atoms): 788 s on 32 vCPUs (AMD EPYC).", "r²SCAN bands of the undoped cell in VASP (56 atoms): 653 s on 32 vCPUs (AMD EPYC).", "r²SCAN bands of the undoped cell with carriers in a uniform background in VASP (56 atoms): 586 s on 32 vCPUs (Intel Xeon).", "TASK bands of the doped cell in VASP (56 atoms): 832 s on 32 vCPUs (Intel Xeon).", "TASK bands of the undoped cell in VASP (56 atoms): 487 s on 32 vCPUs (AMD EPYC).", "TASK bands of the undoped cell with carriers in a uniform background in VASP (56 atoms): 807 s on 32 vCPUs (Intel Xeon).", "LAK bands of the doped cell in VASP (56 atoms): 687 s on 32 vCPUs (Intel Xeon).", "LAK bands of the undoped cell in VASP (56 atoms): 460 s on 32 vCPUs (AMD EPYC).", "LAK bands of the undoped cell with carriers in a uniform background in VASP (56 atoms): 578 s on 32 vCPUs (Intel Xeon).", "HSE06 bands of the doped cell in VASP (56 atoms): 4,042 s on 32 vCPUs (AMD EPYC).", "HSE06 bands of the undoped cell in VASP (56 atoms): 4,533 s on 32 vCPUs (AMD EPYC).", "HSE06 bands of the undoped cell with carriers in a uniform background in VASP (56 atoms): 3,535 s on 32 vCPUs (Intel Xeon)."]}